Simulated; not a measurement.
{"formula": "LiFe3O4", "space_group": "P-1", "property": "effective masses", "method": {"name": "r²SCAN+U without spin–orbit coupling or phonons, as the bare bands' conductivity masses, averaged over each edge's carriers at 300 K", "program": "The DFT code and BoltzTraP2 26.3.1"}, "notes": ["A carrier's mass is the harmonic mean over directions.", "The distance to the next band is the least at one k-point, among the states within 0.1 eV of the edge.", "The moments are held in their order, which a real crystal may have lost at 300 K. Another order, even of nearly the same energy, can halve or double a heavy mass.", "Values are capped at 50 mₑ. A heavier mass is only rough, and the interpolation's noise can make it far too light.", "These masses can depend strongly on the U, and with the same U two codes differed by a quarter in one of our tests. Real carriers in such a crystal may hop as small polarons, which are left out.", "The remaining notes are on the crystal's structure and ground state.", "In our tests on oxides, the gap in r²SCAN with a U missed measured ones by 0.5 eV on average, and was about as often too wide as too narrow.", "r²SCAN+U can choose the wrong magnetic order, or give one to a crystal that really has none.", "With a U, an order of the d orbitals can distort a crystal far more than it really does."], "caution": "Some of these results are doubtful; see the notes after them.", "structure": {"cell": {"a": 3.033, "b": 5.122, "c": 5.125, "alpha": 107.19, "beta": 90.17, "gamma": 90.27}, "sites": [["Li", "1a", 0, 0, 0], ["Fe", "1e", 0.5, 0.5, 0], ["Fe", "1f", 0.5, 0, 0.5], ["Fe", "1g", 0, 0.5, 0.5], ["O", "2i", 0.0001, 0.262, 0.7768], ["O", "2i", 0.48, 0.7437, 0.7419]], "relaxed_in": "r²SCAN+U (U = 2.5 eV on Fe)", "starting_structure": "a calculated one from the Materials Project"}, "values": {"electron_mass_mₑ": 7.2, "electron_masses_by_direction_mₑ": {"at 2° from [10−1]": 3.8, "at 9° from [1−10]": 8.9, "at 26° from [111]": 26}, "electron_density_of_states_mass_mₑ": 6.7, "effective_density_of_conduction_states_at_300_K_per_cm3": 4.4e+20, "distance_to_the_next_conduction_band_of_its_spin_eV": 0.1, "hole_mass_mₑ": 4.3, "hole_masses_by_direction_mₑ": {"along [10−1]": 1.6, "at 4° from [1−10]": 24, "at 18° from [111]": "over 50"}, "hole_density_of_states_mass_mₑ": 11, "effective_density_of_valence_states_at_300_K_per_cm3": 9.7e+20, "distance_to_the_next_valence_band_of_its_spin_eV": 0.45}, "ground_state": {"method": "r²SCAN+U", "program": "dft", "energy_above_hull_meV_per_atom": 27, "magnetic_order": "antiferromagnetic"}, "notes_on_the_results": {"notes": ["Holes: 1.56 mₑ along [10−1], 23.5 at 4° from [1−10] and 170 at 18° from [111], with a harmonic mean of 4.34. Their density-of-states mass, with all bands and valleys, is 11.4 mₑ. At the edge's own wavevector, the next band of its spin lies 0.74 eV lower. Among the states within 0.1 eV of the edge, that vertical distance falls to about 0.45 eV.", "The magnetic cell is twice as large as the crystal's primitive cell. That folds the bands, so the next band can be the same one, brought from another wavevector.", "The remaining notes are on the crystal's structure and ground state.", "The crystal's relaxation began in space group P2/m with 8 atoms in the primitive cell, and didn't keep that symmetry.", "The lowest calculated mixture of competing phases rests on the fitted energy of Fe, with which that metal's compounds are usually off by 0.1 eV for each of its atoms, and seldom by over 0.3. Alloys and other metal-rich compounds of Fe are left out in r²SCAN+U, and one of them might lower the mixture.", "In rougher runs, whose k-points may differ, another magnetic order lies only 1.5 meV per Fe above the one that is given, and has a gap in r²SCAN+U that is about 0.4 eV narrower."], "on_the_method": {"known_error": "We have no test on magnets or on bands as narrow as its electrons' and holes', whose masses depend strongly on the functional and the U, and whose real carriers often hop as small polarons."}}, "run_times": {"this_property": ["r²SCAN+U single point with band energies, 4 runs (16 atoms, 294 k-points, spin-polarised): from 36 s (bands at 289 k-points) to 70 s (bands at 320 k-points) on 16 vCPUs (Intel Xeon), summing to 3.4 min.", "BoltzTraP2, band interpolation and Boltzmann transport (16 atoms, 10 bands, 421 irreducible k-points): 7 s on 4 vCPUs (Intel Xeon).", "Together these used 54 vCPU-minutes."]}}